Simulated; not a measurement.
{"formula": "Ba2Sn", "space_group": "Pnma", "property": "point defect", "of": {"defect": "Ba vacancy", "site": ["Ba", "4c", 0.0202, 0.25, 0.178]}, "method": {"name": "r²SCAN supercell at one k-point, searched from several starting structures in PBEsol, corrected for its size, and set against HSE06's band edges", "program": "VASP 6.6.1, with our DFT code for the band edges and the permittivity, and pydefect 0.10.1 for the correction"}, "notes": ["Only the nearest neighbours are listed, so longer bonds may be left out."], "caution": "Some of these results are doubtful; see the notes after them.", "values": {"host_band_gap_eV": 0.36, "stable_charges": [0, -1, -2], "transition_levels": [{"charges": "0/-1", "above_valence_band_eV": 0.01, "below_conduction_band_eV": 0.36, "kind": "shallow acceptor"}, {"charges": "-1/-2", "above_valence_band_eV": 0.03, "below_conduction_band_eV": 0.34, "kind": "shallow acceptor"}], "formation_energy_with_fermi_level_at_valence_band_top_eV": {"+2": 2.23, "0": 1.73, "-1": 1.74, "-2": 1.76}, "formation_energy_with_fermi_level_in_mid_gap_eV": 1.4, "growth_for_these_energies": {"favours_the_defect": "most", "chemical_potentials_from_elements_at_0_K_eV": {"Ba": -0.6}, "in_equilibrium_with": ["solid Ba₃Sn₂ from the Materials Project"]}, "opposite_growth": {"chemical_potentials_from_elements_at_0_K_eV": {"Ba": 0.0}, "in_equilibrium_with": ["elemental Ba"], "adds_to_formation_energy_eV": 0.6}}, "structure": {"cell": {"a": 8.816, "b": 5.672, "c": 10.656}, "sites": [["Ba", "4c", 0.0202, 0.25, 0.178], ["Ba", "4c", 0.1533, 0.25, 0.5795], ["Sn", "4c", 0.2491, 0.25, 0.8975]], "relaxed_in": "r²SCAN", "starting_structure": "a calculated one from the Materials Project"}, "ground_state": {"method": "r²SCAN", "program": "our DFT code", "energy_above_hull_meV_per_atom": 0, "magnetic_order": "none"}, "notes_on_the_results": {"notes": ["Charges from +2 to −2 were calculated, in a supercell of 48 atoms whose images lie 13.8 Å apart. There, at one mean-value k-point, away from Γ, VASP relaxed 16 defect structures with PBEsol, and then, with r²SCAN, the best at each charge that the defect held. A relaxation stops, often at its first step in the second functional, once it is predicted to gain under 4 meV more in the first or 8 meV in the second, and that gain is counted. One that runs out of steps may have up to 50 meV left. The size correction (after Kumagai and Oba) uses a static permittivity of 23 to 30 by axis, from our DFT code's perturbation theory with r²SCAN. That functional gives this crystal a direct gap of only 0.25 eV, so the permittivity is a rough one, from a coarse k-mesh that avoids the points of high symmetry. Of two sites it is on the one that is lowest at a charge of −2, by 0.06 eV in PBEsol. Its other charges were started only there, and on another site its levels may differ.", "Aligned by the mean electrostatic potential, HSE06's valence-band top lies 0.15 eV below r²SCAN's, and its conduction-band bottom 0.01 eV below r²SCAN's, whose gap is 0.22 eV with the supercell's settings. These values leave out spin–orbit coupling, which hardly changes the ground state's gap. Unless it is said below, a deep level stays put while those edges move, so its depth changes by that edge's shift.", "The level (0/−1) is shallow: no deeper state of its hole was found by a search that began in PBEsol, and a hydrogen-like model with a calculated band mass of 0.33 free-electron masses binds it by under 0.01 eV. The level (−1/−2) is shallow: no deeper state of its hole was found by a search that began in PBEsol, and a hydrogen-like model with a calculated band mass of 0.33 free-electron masses binds it by roughly 0.025 eV.", "At a charge of −2, its 5 nearest Sn (at first 3.61 to 4.20 Å away) move about 0.25 Å outwards, and its 5 nearest Ba (at first 4.13 to 4.24 Å away) move about 0.4 Å inwards.", "At a charge of +2 it or the atoms near it can rearrange, but the best such structure that was found misses being stable by 0.50 eV where it comes nearest: one Sn atom nearby moves 4.6 Å, into the empty site, and then has 3 Sn at 3.11 to 3.39 Å and 1 Ba at 3.73 Å.", "At a charge of +1 at least one starting structure didn't settle, or rearranged the whole cell, and is left out. At a charge of 0 or above, the vacancy's holes can bond the anions around it in many ways. So further starting structures brought those anions together, or moved one towards the empty site. The most promising new structures, if any, were also relaxed in r²SCAN, and count where it finds them clearly lower. A still lower one isn't ruled out.", "With the Fermi level at the valence-band top, the formation energy is 2.18 eV at a charge of +1. By these runs that charge is never stable, and in a larger cell the defect may not keep it.", "The remaining notes are on the crystal's structure and ground state.", "In r²SCAN, a gap as narrow as this crystal's is often half the real one, or less."], "on_the_method": {"known_error": "This sort of defect wasn't checked systematically, but donors' levels deeper than 0.1 eV were 0.4 eV from measured ones on average, and anion vacancies' 0.6 eV; formation energies were 0.5 eV off for Schottky and Frenkel pairs, nearly all in halides, and a like calculation of neutral oxygen vacancies was 0.8 eV off."}}, "run_times": {"this_property": ["Our DFT code, r²SCAN single point, 2 runs (12 atoms): 11 s (24 k-points) and 22 s (90 k-points) on 4 vCPUs (AMD EPYC).", "Our DFT code, HSE06 single point with band energies, 2 runs (12 atoms, 45 k-points): 2.4 min (bands at 3 k-points) and 3.1 min (bands at 7 k-points) on 32 vCPUs (AMD EPYC).", "Our DFT code, r²SCAN single point with band energies (12 atoms, 54 k-points, bands at 4 k-points): 16 s on 4 vCPUs (AMD EPYC).", "Our DFT code, r²SCAN DFPT permittivity and Born charges with their ground state (12 atoms, 16 k-points): 3.3 min on 16 vCPUs (AMD EPYC).", "Our DFT code, r²SCAN DFPT Γ-point phonons with their ground state (12 atoms, 16 k-points): 5.2 min on 16 vCPUs (AMD EPYC).", "pydefect, finite-size charge corrections, 13 runs: 2 to 3 s each on 4 vCPUs, summing to 29 s.", "Its runs, timed or not, include those on the perfect crystal, and any on an element, but not those behind its hull of competing phases."]}}